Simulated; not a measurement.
{"formula": "La2Pt3Zn2", "space_group": "Cmcm", "property": "relaxed structure and formation energy", "method": {"name": "r²SCAN", "program": "our DFT code", "known_error": "On alloys and other crystals with few anions or none in our tests, it missed measured formation enthalpies by 0.05 eV per atom and volumes by 1.5% on average. Its competing phases and elements may have used any of our builds. Put on one zero, their energies agreed within 0.13 meV per atom in nine of ten, but about one magnetic run in fifty ended in another state."}, "notes": ["A learned potential took the relaxation's first steps, and DFT finished it. No distortion of lower symmetry was looked for, except any that an order of spins or orbitals brings, so the crystal may be unstable against one.", "The values with spin–orbit coupling rest on a further run, with no atom moved. All the others leave it out. In our tests on six compounds, our DFT code and VASP differed by 0.01 eV per atom on average in the coupling's effect on the formation energy.", "The hull is built from a list of measured and predicted phases of these elements, in the same method. Most of those were relaxed by a learned potential and then loosely by DFT, which in a few left the potential's cell as it was.", "In our tests the cohesive energies of 22 transition metals missed by 0.4 eV per atom on average, and a compound carries its elements' errors in proportion.", "The states at the Fermi level are averaged over about 0.1 eV.", "A label such as La1 counts that element's sites, in the structure's order.", "The formation energy is relative to double hcp La, fcc Pt and hcp Zn.", "Our list of phases has no other structure of this formula, so none was compared."], "structure": {"cell": {"a": 4.13, "b": 19.007, "c": 7.491}, "sites": [["La", "4c", 0, 0.0634, 0.25], ["La", "4c", 0, 0.8474, 0.25], ["Pt", "4c", 0, 0.2257, 0.25], ["Pt", "8f", 0, 0.4334, 0.0538], ["Zn", "8f", 0, 0.3046, 0.5561]], "relaxed_in": "r²SCAN", "before_relaxation": {"source": "a calculated one from the Alexandria database", "space_group": "Cmcm", "cell": {"a": 4.155, "b": 19.126, "c": 7.528}, "sites": [["La", "4c", 0, 0.063, 0.25], ["La", "4c", 0, 0.8469, 0.25], ["Pt", "4c", 0, 0.2258, 0.25], ["Pt", "8f", 0, 0.4339, 0.0562], ["Zn", "8f", 0, 0.3051, 0.5551]]}}, "values": {"formation_energy_eV_per_atom": -1.018, "energy_above_hull_meV_per_atom": 0, "cohesive_energy_eV_per_atom": 5.0, "band_gap_eV": 0.0, "states_at_fermi_level_per_eV_per_atom": 0.54, "unenhanced_sommerfeld_coefficient_mJ_per_K2_per_mol_of_atoms": 1.27, "density_g_per_cm3": 11.22, "volume_Å3_per_atom": 21.0, "magnetic_order": "none", "formation_energy_with_spin_orbit_eV_per_atom": -0.985, "band_gap_with_spin_orbit_eV": 0.0, "states_at_fermi_level_with_spin_orbit_per_eV_per_atom": 0.5, "dimensions_of_bonding": 3, "is_polar": false, "nearest_neighbours_Å": {"Pt–Zn": 2.58, "La–Pt": 3.02}, "neighbours": {"La1": "9 Pt (4 at 3.07, 1 at 3.09 and 4 at 3.54 Å) and 4 Zn at 3.56 Å", "La2": "6 Pt (4 at 3.02 and 2 at 3.10 Å) and 6 Zn (4 at 3.19 and 2 at 3.23 Å)", "Pt1": "6 Zn (4 at 2.59 and 2 at 2.74 Å) and 3 La (1 at 3.09 and 2 at 3.10 Å)", "Pt2": "1 Zn at 2.58 Å, 2 Pt at 2.66 and 2.94 Å and 6 La (2 at 3.02, 2 at 3.07 and 2 at 3.54 Å)", "Zn": "4 Pt (1 at 2.58, 2 at 2.59 and 1 at 2.74 Å), 3 Zn (1 at 2.91 and 2 at 3.05 Å) and 5 La (2 at 3.19, 1 at 3.23 and 2 at 3.56 Å)"}, "lowest_mixture_of_other_formulas": [{"formula": "La3Pt4Zn4", "space_group": "Immm", "share_of_atoms": 0.655, "formation_energy_eV_per_atom": -0.963, "structure_is_from": "the Materials Project"}, {"formula": "La6Pt13Zn4", "space_group": "Im-3m", "share_of_atoms": 0.274, "formation_energy_eV_per_atom": -1.074, "structure_is_by_analogy": true}, {"formula": "LaPt", "space_group": "Cmcm", "share_of_atoms": 0.071, "formation_energy_eV_per_atom": -1.273, "structure_is_from": "the Materials Project"}], "energy_above_that_mixture_meV_per_atom": -3}, "notes_on_the_results": {"notes": ["The relaxed crystal is itself among the listed phases, one from Alexandria.", "No lower state came from starting with parallel or opposed spins."]}, "run_times": {"relaxation_and_ground_state": ["The learned potential PET-MAD, first guess at the structure, which DFT may not use (14 atoms): 13 s on 4 vCPUs (AMD EPYC).", "Our DFT code, r²SCAN single point, 3 runs (14 atoms): from 16 s (135 k-points, light settings) to 28 s (36 k-points, spin-polarised) on 4 vCPUs (AMD EPYC), summing to 64 s.", "Our DFT code, r²SCAN single point, 9 runs: from 12 s (14 atoms, 135 k-points, spin-polarised, light settings) to 35 s (28 atoms, 60 k-points, spin-polarised, light settings) on 16 vCPUs (AMD EPYC), summing to 2.6 min.", "Our DFT code, r²SCAN relaxation (14 atoms, 160 k-points, 5 steps): 18 s on 16 vCPUs (AMD EPYC).", "Our DFT code, r²SCAN single point with band energies (14 atoms, 144 k-points, bands at 152 k-points): 23 s on 16 vCPUs (AMD EPYC).", "Our DFT code, r²SCAN single point with density of states (14 atoms, 80 k-points, 640-point k-mesh for the density of states): 18 s on 16 vCPUs (AMD EPYC).", "Our DFT code, r²SCAN+SOC single point with density of states (14 atoms, 80 k-points, 640-point k-mesh for the density of states): 59 s on 16 vCPUs (AMD EPYC).", "Together these used 78 vCPU-minutes."]}}